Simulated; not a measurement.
{"series": "Pt through openings in monolayer 1H-WSe₂", "what_changes": "the opening", "about": "These values are gathered from the members' own records, and the series may have further members that aren't given here. A pair of members is compared in the methods that have both. The methods disagree on it if two put it in opposite orders, each by more than any stated margin, and it's otherwise too close to tell if one is within that margin. Signs are counted likewise. A percentage is null where the mean size is within the margin. Agreement between methods doesn't show that they're right.", "quantities": [{"quantity": "the barrier for one neutral atom to pass through, from where it lands on the upper face (0 where it falls into the opening; a low one can hide a deep trap, as it leaves out the energy to get away), in eV", "methods_and_checks": ["Plane-wave PAW DFT in our DFT code, on a neutral, free-standing sheet. r²SCAN+rVV10 (in TaS₂ and NbS₂, rev-vdW-DF2) relaxed the minima and paths, which the learned potential PET-MAD-S 1.6 proposed, and the other functionals are single points at its structures. The barriers are unchecked, as we found no measured one for a metal's passage through a known opening. Against related measurements, mostly on supported sheets or bulk crystals, r²SCAN+rVV10 missed two of our marks. Taking a top under the free atom's energy plus 0.3 eV as passable, it gave 4 of 5 reported outcomes (3 of them inferred with DFT's help), but not the only one that was blocked, Au at bilayer silica. For K on graphene it gave a binding 46% (0.46 eV) stronger, and a height just over 7% lower, than those on graphite, against marks of 25% and 7%. It met our marks on 6 bond lengths in graphene's holes (1.2% off on average; 4 are EXAFS fits of N-doped carbon powders) and on adatoms' sites and magnetism (5 of 6 right, but not Co's site). The search can miss a lower path or minimum. A second one, with other random starts and twice the effort, moved 5 of 58 random cases' barriers by over 0.1 eV: one down by 0.4 eV (53%), and four up by 8 to 14%. Another learned potential led DFT to a barrier over 0.1 eV lower in 2 of 27 (by 4 to 5%), and to such a deeper minimum in 1 of 28 (by 7% of its binding). Cells about twice as large moved 10 barriers by 0.05 eV on average (1.5% of their mean, but 45% of the smallest), and their binding energies by up to 7%, though the cases that depend most on the k-mesh weren't among them. In 4 cases VASP, on the same structures, differed by up to 0.02 eV in the barrier (at most 8%) and up to 0.13 eV in the binding energy (29% of that one)."], "members": [{"member": "O in place of one Se of the upper face", "r²SCAN+rVV10": 2.24, "HSE06+rVV10": 2.16, "rev-vdW-DF2": 2.39, "RPBE": 2.82}, {"member": "no defect", "r²SCAN+rVV10": 2.46, "HSE06+rVV10": 2.43, "rev-vdW-DF2": 2.58, "RPBE": 3.05}, {"member": "one Se vacancy in the upper face", "r²SCAN+rVV10": 5.01, "HSE06+rVV10": 5.11, "rev-vdW-DF2": 4.97, "RPBE": 5.24}, {"member": "one W vacancy", "note": "In r²SCAN+rVV10 the opening holds the atom 5.4 eV more tightly than the perfect sheet does, so getting away costs more than passing.", "r²SCAN+rVV10": 0.13, "HSE06+rVV10": 0.15, "rev-vdW-DF2": 0.11, "RPBE": 0.12}, {"member": "two Se vacancies, one in each face and as close as they can be", "note": "In r²SCAN+rVV10 the cell's moment is 0 μB at the upper landing and 2 at the top, so the barrier assumes that the spin changes freely on the way. In r²SCAN+rVV10 the opening holds the atom 2.9 eV more tightly than the perfect sheet does, so getting away costs more than passing. At the top an electronic state lies 0.10 eV under the one that the band followed. Its energy is given, though the structure isn't that state's own saddle.", "r²SCAN+rVV10": 1.97, "HSE06+rVV10": 2.12, "rev-vdW-DF2": 2.1, "RPBE": 2.33}, {"member": "two neighbouring Se vacancies in the upper face", "note": "The path crosses the sheet about 3.6 Å from the defect's middle, and so beside the opening.", "r²SCAN+rVV10": 4.42, "HSE06+rVV10": 4.63, "rev-vdW-DF2": 4.32, "RPBE": 4.24}, {"member": "a vacancy of one W and three of its Se neighbours (cut from the upper face)", "note": "From above the atom relaxes as far as it does from below, so no barrier was found on the way in. What holds it back is the depth of its minimum. Another drop stopped further out, at a height of 1.4 Å and 1.3 eV higher in r²SCAN+rVV10, and the hop in from there wasn't climbed. From below, another drop stopped further out, at a height of -1.8 Å and 1.5 eV higher in r²SCAN+rVV10, and the hop in from there wasn't climbed. In r²SCAN+rVV10 the opening holds the atom 4.0 eV more tightly than the perfect sheet does, so getting away costs more than passing.", "r²SCAN+rVV10": 0.0}, {"member": "two neighbouring empty Se columns", "note": "In r²SCAN+rVV10 the opening holds the atom 3.1 eV more tightly than the perfect sheet does, so getting away costs more than passing.", "r²SCAN+rVV10": 0.66, "HSE06+rVV10": 0.84, "rev-vdW-DF2": 0.81, "RPBE": 1.15}, {"member": "a vacancy of one W and all its six Se neighbours", "note": "From above the atom relaxes as far as it does from below, so no barrier was found on the way in. What holds it back is the depth of its minimum. In r²SCAN+rVV10 the opening holds the atom 5.0 eV more tightly than the perfect sheet does, so getting away costs more than passing. ", "r²SCAN+rVV10": 0.0}], "agreement": {"margin": 0.1, "all methods": {"on_each_member's_sign": {"agree": 7, "disagree": 0}, "on_each_pair's_order": {"agree": 20, "disagree": 0, "too_close_to_tell": 1}}, "HSE06+rVV10 against r²SCAN+rVV10": {"on_each_member's_sign": {"agree": 7, "disagree": 0}, "on_each_pair's_order": {"agree": 20, "disagree": 0, "too_close_to_tell": 1}, "mean_difference": 0.0786, "mean_absolute_difference_as_percent_of_the_mean_size": 4.6, "mean_absolute_difference_in_changes_between_members_as_percent_of_their_mean_size": 6.3}, "rev-vdW-DF2 against r²SCAN+rVV10": {"on_each_member's_sign": {"agree": 7, "disagree": 0}, "on_each_pair's_order": {"agree": 21, "disagree": 0}, "mean_difference": 0.0557, "mean_absolute_difference_as_percent_of_the_mean_size": 4.2, "mean_absolute_difference_in_changes_between_members_as_percent_of_their_mean_size": 5.7}, "RPBE against r²SCAN+rVV10": {"on_each_member's_sign": {"agree": 7, "disagree": 0}, "on_each_pair's_order": {"agree": 21, "disagree": 0}, "mean_difference": 0.294, "mean_absolute_difference_as_percent_of_the_mean_size": 14.4, "mean_absolute_difference_in_changes_between_members_as_percent_of_their_mean_size": 16.6}}}, {"quantity": "the atom's binding energy in the deepest minimum that was found at the opening with the sheet's atoms in their places, from the free atom (positive where it binds), in eV", "methods_and_checks": ["Plane-wave PAW DFT in our DFT code, on a neutral, free-standing sheet. r²SCAN+rVV10 (in TaS₂ and NbS₂, rev-vdW-DF2) relaxed the minima and paths, which the learned potential PET-MAD-S 1.6 proposed, and the other functionals are single points at its structures. The barriers are unchecked, as we found no measured one for a metal's passage through a known opening. Against related measurements, mostly on supported sheets or bulk crystals, r²SCAN+rVV10 missed two of our marks. Taking a top under the free atom's energy plus 0.3 eV as passable, it gave 4 of 5 reported outcomes (3 of them inferred with DFT's help), but not the only one that was blocked, Au at bilayer silica. For K on graphene it gave a binding 46% (0.46 eV) stronger, and a height just over 7% lower, than those on graphite, against marks of 25% and 7%. It met our marks on 6 bond lengths in graphene's holes (1.2% off on average; 4 are EXAFS fits of N-doped carbon powders) and on adatoms' sites and magnetism (5 of 6 right, but not Co's site). The search can miss a lower path or minimum. A second one, with other random starts and twice the effort, moved 5 of 58 random cases' barriers by over 0.1 eV: one down by 0.4 eV (53%), and four up by 8 to 14%. Another learned potential led DFT to a barrier over 0.1 eV lower in 2 of 27 (by 4 to 5%), and to such a deeper minimum in 1 of 28 (by 7% of its binding). Cells about twice as large moved 10 barriers by 0.05 eV on average (1.5% of their mean, but 45% of the smallest), and their binding energies by up to 7%, though the cases that depend most on the k-mesh weren't among them. In 4 cases VASP, on the same structures, differed by up to 0.02 eV in the barrier (at most 8%) and up to 0.13 eV in the binding energy (29% of that one)."], "members": [{"member": "O in place of one Se of the upper face", "r²SCAN+rVV10": 2.7, "HSE06+rVV10": 2.57, "rev-vdW-DF2": 2.68, "RPBE": 1.77}, {"member": "no defect", "r²SCAN+rVV10": 2.69, "HSE06+rVV10": 2.58, "rev-vdW-DF2": 2.66, "RPBE": 1.74}, {"member": "one Se vacancy in the upper face", "r²SCAN+rVV10": 6.1, "HSE06+rVV10": 5.95, "rev-vdW-DF2": 5.93, "RPBE": 4.77}, {"member": "one W vacancy", "r²SCAN+rVV10": 8.11, "HSE06+rVV10": 8.35, "rev-vdW-DF2": 7.61, "RPBE": 6.41}, {"member": "two Se vacancies, one in each face and as close as they can be", "note": "At the top an electronic state lies 0.10 eV under the one that the band followed. Its energy is given, though the structure isn't that state's own saddle.", "r²SCAN+rVV10": 5.56, "HSE06+rVV10": 5.43, "rev-vdW-DF2": 5.45, "RPBE": 4.38}, {"member": "two neighbouring Se vacancies in the upper face", "note": "The path crosses the sheet about 3.6 Å from the defect's middle, and so beside the opening.", "r²SCAN+rVV10": 6.16, "HSE06+rVV10": 6.0, "rev-vdW-DF2": 6.0, "RPBE": 4.85}, {"member": "a vacancy of one W and three of its Se neighbours (cut from the upper face)", "r²SCAN+rVV10": 6.71, "HSE06+rVV10": 6.48, "rev-vdW-DF2": 6.63, "RPBE": 5.69}, {"member": "two neighbouring empty Se columns", "r²SCAN+rVV10": 5.78, "HSE06+rVV10": 5.65, "rev-vdW-DF2": 5.64, "RPBE": 4.55}, {"member": "a vacancy of one W and all its six Se neighbours", "r²SCAN+rVV10": 7.66, "HSE06+rVV10": 7.22, "rev-vdW-DF2": 7.49, "RPBE": 6.55}], "agreement": {"margin": 0.1, "all methods": {"on_each_member's_sign": {"agree": 9, "disagree": 0}, "on_each_pair's_order": {"agree": 33, "disagree": 1, "too_close_to_tell": 2}}, "HSE06+rVV10 against r²SCAN+rVV10": {"on_each_member's_sign": {"agree": 9, "disagree": 0}, "on_each_pair's_order": {"agree": 34, "disagree": 0, "too_close_to_tell": 2}, "mean_difference": -0.138, "mean_absolute_difference_as_percent_of_the_mean_size": 3.3, "mean_absolute_difference_in_changes_between_members_as_percent_of_their_mean_size": 8.1}, "rev-vdW-DF2 against r²SCAN+rVV10": {"on_each_member's_sign": {"agree": 9, "disagree": 0}, "on_each_pair's_order": {"agree": 34, "disagree": 0, "too_close_to_tell": 2}, "mean_difference": -0.153, "mean_absolute_difference_as_percent_of_the_mean_size": 2.7, "mean_absolute_difference_in_changes_between_members_as_percent_of_their_mean_size": 6.5}, "RPBE against r²SCAN+rVV10": {"on_each_member's_sign": {"agree": 9, "disagree": 0}, "on_each_pair's_order": {"agree": 33, "disagree": 1, "too_close_to_tell": 2}, "mean_difference": -1.2, "mean_absolute_difference_as_percent_of_the_mean_size": 20.9, "mean_absolute_difference_in_changes_between_members_as_percent_of_their_mean_size": 12.5}}}]}